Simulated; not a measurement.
{"formula": "CaTa2O6", "space_group": "C2/m", "property": "orbital make-up of the electronic states", "method": {"name": "r²SCAN, with Löwdin's projections of the states", "program": "our DFT code", "known_error": "In our tests on 61 crystals, our DFT code and VASP agreed within 0.05 eV on a centre and 1 point on a share nine times in ten, but another choice of orbitals often changes a share by 10 to 60% of itself, and typically moves a centre by 0.1 eV, or by 0.3 for an early metal's d and 0.7 for a metal's p."}, "notes": ["Our DFT code projects the states on free atoms' orbitals, made orthogonal by Löwdin's method, and our own script averages over energy, so counts and shares are approximate.", "A shell's centre is the mean energy of the middle 80% of its filled states, over all its element's atoms, and its marks are the means around their 10% and 90% points. Its count includes its share of the bonds, so a formally empty shell has one too.", "What a shell has below the lowest energy that is counted, as in the 2s bands of N, O and F, is left out, so its count can be short.", "Energies are from the valence-band top, and states are counted down to −12 eV. A shell may have gaps between its marks, so its centre is a mean and needn't be a level. Weight in a distant band can pull a mark far out, and the centre too.", "The shares of the highest filled and the lowest empty state are means over any states that are degenerate with them. Those within 0.3 eV can differ, since a flatter band nearby can outweigh that state.", "The rest of the states lies in shells that aren't named, such as most elements' outer s, or in no orbital, as between the atoms. Most metals' empty p shells aren't projected on, so their neighbours' counts and shares take in part of that weight.", "The empty d shell of Ca is projected on for the shares, and not for the counts.", "The d shell of Ca is wide enough to take in part of the neighbours' states, so its weight in the filled states can be too high.", "These states are calculated without spin–orbit coupling, which would split Ta 5d.", "The remaining notes are on the crystal's structure and ground state.", "In a wide-gap oxide of Ti, V, Nb, Ta, Mo or W, the gap in r²SCAN is typically 0 to 15% below the measured edge of absorption, by our tests."], "values": {"filled_shells": {"Ta 5d": {"electrons_per_atom": 2.4, "centre_eV": -3.22, "lower_mark_eV": -4.9, "upper_mark_eV": -1.3}, "O 2p": {"electrons_per_atom": 4.9, "centre_eV": -1.94, "lower_mark_eV": -4.3, "upper_mark_eV": -0.4}}, "shares_within_0.3_eV_of_the_valence_band_top_percent": {"O 2p": 96, "Ca 3d": 1, "Ta 5d": 1, "the rest": 2}, "shares_within_0.3_eV_of_the_conduction_band_bottom_percent": {"Ta 5d": 79, "O 2p": 14, "Ca 3d": 2, "the rest": 5}, "shares_of_the_highest_filled_state_percent": {"O 2p": 98, "the rest": 2}, "shares_of_the_lowest_empty_state_percent": {"Ta 5d": 83, "O 2p": 11, "Ca 3d": 5, "the rest": 1}}, "structure": {"cell": {"a": 9.976, "b": 3.817, "c": 7.241, "beta": 116.1}, "sites": [["Ca", "2a", 0, 0, 0], ["Ta", "4i", 0.1785, 0, 0.626], ["O", "4i", 0.0158, 0, 0.6862], ["O", "4i", 0.2995, 0, 0.4336], ["O", "4i", 0.3369, 0, 0.8786]], "relaxed_in": "r²SCAN", "starting_structure": "a calculated one from the Alexandria database"}, "ground_state": {"method": "r²SCAN", "program": "our DFT code", "energy_above_hull_meV_per_atom": 46, "magnetic_order": "none"}, "notes_on_the_results": {"notes": ["The remaining notes are on the crystal's structure and ground state.", "The crystal lies 46 meV per atom above another structure of this formula, a measured one (COD 9012587) in space group Pnma."]}, "run_times": {"this_property": ["Our DFT code, r²SCAN single point with density of states, 2 runs (9 atoms, 8×8×8 k-mesh, 17×17×17 k-mesh for the density of states): 25 to 31 s each on 16 vCPUs (AMD EPYC).", "Of these, the runs added for the analysis of the shells (methods run: r²SCAN) used 8.3 vCPU-minutes.", "Of these, the runs added for the analysis of the band edges (methods run: r²SCAN) used 6.7 vCPU-minutes.", "A calculation may also rest on runs that weren't added for it."]}}